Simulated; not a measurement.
{"formula": "Tb3Cu4Si4", "space_group": "Immm", "property": "plasma frequency and Fermi velocity", "method": {"name": "r²SCAN", "program": "Our DFT code and BoltzTraP2 26.3.1", "known_error": "In our tests on 28 metals, its plasma frequencies missed the measured ones by 13% in the median and were mostly too high, most of all in the magnets Fe and FeSn, at 1.7 and 2.6 times the measured."}, "notes": ["BoltzTraP2 interpolated the bands from 454 irreducible k-points. The sums over the Fermi surface are at 300 K, without spin–orbit coupling. The plasma frequency is Drude's, unscreened. All electrons are taken to have one mean free path λ, which isn't calculated. Correlations that make electrons heavier are left out.", "The remaining notes are on the crystal's structure and ground state.", "A real form can lie above another if it is made at high pressure or temperature. DFT can also misrank two forms, as r²SCAN puts rutile above anatase, and hcp Co above bcc.", "Tb is calculated as trivalent, with its 4f electrons held in the core, so their moment and levels are left out. Its PAW file is pslibrary's, regenerated with an added f projector that was set by agreement with VASP."], "caution": "The crystal's structure or ground state is in some doubt; see the notes after the results.", "structure": {"cell": {"a": 4.137, "b": 6.521, "c": 13.692}, "sites": [["Tb", "2a", 0, 0, 0], ["Tb", "4j", 0.5, 0, 0.3692], ["Cu", "8l", 0, 0.3105, 0.3317], ["Si", "4h", 0, 0.1841, 0.5], ["Si", "4i", 0, 0, 0.2158]], "relaxed_in": "r²SCAN", "starting_structure": "a measured one from the Crystallography Open Database"}, "values": {"plasma_frequency_eV": 3.15, "rms_fermi_velocity_1e5_m_per_s": 5.67, "resistivity_times_mean_free_path_1e-16_ohm_m2": 30.0, "lowest_plasma_frequency_eV": 2.46, "highest_plasma_frequency_eV": 3.86, "resistivity_times_mean_free_path_along_best_axis_1e-16_ohm_m2": 21.8, "resistivity_times_mean_free_path_along_worst_axis_1e-16_ohm_m2": 49.4}, "ground_state": {"method": "r²SCAN", "program": "our DFT code", "energy_above_hull_meV_per_atom": 13, "magnetic_order_without_4f_moments": "none"}, "notes_on_the_results": {"notes": ["The plasma frequency is 3.86 eV along a, 2.96 along b and 2.46 along c, with a root mean square of 3.15. On their own k-mesh, these sums have 0.20 states per eV and atom at the Fermi level.", "The resistivity times λ is 21.8 × 10⁻¹⁶ Ω m² along a, 29.6 along b and 49.4 along c, with a harmonic mean of 30.0.", "The remaining notes are on the crystal's structure and ground state.", "Another structure of this formula, one from Alexandria in space group Immm too but with its atoms arranged differently, lies 13 meV per atom below the crystal."]}, "run_times": {"this_property": ["Our DFT code, r²SCAN single point with band energies, 5 runs (11 atoms, 240 k-points): from 9 s (bands at 77 k-points) to 25 s (bands at 320 k-points) on 16 vCPUs, summing to 83 s.", "BoltzTraP2, band interpolation and Boltzmann transport, 3 runs (11 atoms, 4 bands): from 4 s (77 irreducible k-points) to 5 s (454 irreducible k-points) on 4 vCPUs (Intel Xeon), summing to 13 s.", "Together these used 23 vCPU-minutes."]}}